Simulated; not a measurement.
{"formula": "Fe3(HPO4)4·4H2O", "space_group": "P2_1/c", "property": "a calculation that gave no result", "of": {"calculation": "Bader's analysis"}, "method": {"name": "Bader's analysis, for the crystal as relaxed in r²SCAN+U (U = 2.5 eV on Fe)", "program": "dft"}, "notes": ["The remaining notes are on the crystal's structure and ground state.", "In our tests on oxides, the gap in r²SCAN with a U missed measured ones by 0.5 eV on average, and was about as often too wide as too narrow.", "r²SCAN+U can choose the wrong magnetic order, or give one to a crystal that really has none."], "structure": {"cell": {"a": 5.122, "b": 16.538, "c": 9.945, "beta": 119.31}, "sites": [["Fe", "2a", 0, 0, 0], ["Fe", "4e", 0.1078, 0.1989, 0.3811], ["H", "4e", -0.0131, 0.6162, 0.6711], ["H", "4e", 0.1302, 0.0483, 0.7603], ["H", "4e", 0.3128, 0.4656, 1.0285], ["H", "4e", 0.3196, 0.2043, 0.6915], ["H", "4e", 0.4205, 0.5835, 0.4383], ["H", "4e", 0.4255, 0.7082, 0.8505], ["P", "4e", 0.265, 0.6922, 0.5044], ["P", "4e", 0.4658, 0.5745, 0.184], ["O", "4e", 0.0086, 0.0584, 0.8084], ["O", "4e", 0.0674, 0.7002, 0.5778], ["O", "4e", 0.1278, 0.73, 0.3438], ["O", "4e", 0.2123, 0.6356, 0.1235], ["O", "4e", 0.293, 0.597, 0.4881], ["O", "4e", 0.3086, 0.0957, 0.3695], ["O", "4e", 0.3282, 0.4882, 0.1232], ["O", "4e", 0.3748, 0.1857, 0.6155], ["O", "4e", 0.3849, 0.0661, 0.1401], ["O", "4e", 0.4219, 0.2256, 0.8908]], "relaxed_in": "r²SCAN+U (U = 2.5 eV on Fe)", "starting_structure": "a calculated one from the Materials Project"}, "ground_state": {"method": "r²SCAN+U", "program": "dft", "energy_above_hull_meV_per_atom": 5, "magnetic_order": "antiferromagnetic"}, "notes_on_the_results": {"notes": ["The DFT code has no result, since this run didn't finish."]}, "run_times": {"this_calculation": ["r²SCAN+U single point with Bader charges, stopped by an error, 3 runs (156 atoms, 32 k-points, spin-polarised): 14 to 44 min each on 32 vCPUs, summing to 72 min."]}}